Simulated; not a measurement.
{"formula": "Sr5Al2Sn5", "space_group": "C2/m", "property": "plasma frequency and Fermi velocity", "method": {"name": "r²SCAN", "program": "The DFT code and BoltzTraP2 26.3.1", "known_error": "In our tests on 28 metals, its plasma frequencies missed the measured ones by 13% in the median and were mostly too high, most of all in the magnets Fe and FeSn, at 1.7 and 2.6 times the measured."}, "notes": ["BoltzTraP2 interpolated the bands from 1130 irreducible k-points. The sums over the Fermi surface are at 300 K, without spin–orbit coupling. The plasma frequency is Drude's, unscreened. All electrons are taken to have one mean free path λ, which isn't calculated. Correlations that make electrons heavier are left out."], "structure": {"cell": {"a": 16.97, "b": 4.657, "c": 12.885, "beta": 130.39}, "sites": [["Sr", "2a", 0, 0, 0], ["Sr", "4i", 0.1075, 0, 0.4265], ["Sr", "4i", 0.1996, 0, 0.8279], ["Al", "4i", 0.3613, 0, 0.7407], ["Sn", "2d", 0, 0.5, 0.5], ["Sn", "4i", 0.2473, 0, 0.3134], ["Sn", "4i", 0.4457, 0, 0.1681]], "relaxed_in": "r²SCAN", "starting_structure": "a calculated one from the Alexandria database"}, "values": {"plasma_frequency_eV": 2.33, "rms_fermi_velocity_1e5_m_per_s": 4.14, "resistivity_times_mean_free_path_1e-16_ohm_m2": 40.9, "lowest_plasma_frequency_eV": 1.05, "highest_plasma_frequency_eV": 3.38, "resistivity_times_mean_free_path_along_best_axis_1e-16_ohm_m2": 19.9, "resistivity_times_mean_free_path_along_worst_axis_1e-16_ohm_m2": 176}, "ground_state": {"method": "r²SCAN", "program": "dft", "energy_above_hull_meV_per_atom": 92, "magnetic_order": "none"}, "notes_on_the_results": {"notes": ["The plasma frequency is 3.38 eV along b, 1.92 at 7° from c and 1.05 at 7° from the normal to the bc plane, with a root mean square of 2.33. On their own k-mesh, these sums have 0.39 states per eV and atom at the Fermi level.", "The resistivity times λ is 19.9 × 10⁻¹⁶ Ω m² along b, 57.5 at 5° from c and 176 at 5° from the normal to the bc plane, with a harmonic mean of 40.9."]}, "run_times": {"this_property": ["r²SCAN single point with band energies, 7 runs (12 atoms, 120 k-points): from 12 s (bands at 55 k-points) to 78 s (bands at 1,130 k-points) on 16 vCPUs (Intel Xeon), summing to 4.4 min.", "BoltzTraP2, band interpolation and Boltzmann transport, 4 runs (12 atoms, 6 bands): from 3 s (55 irreducible k-points) to 6 s (1,130 irreducible k-points) on 4 vCPUs (AMD EPYC), summing to 15 s.", "Together these used 71 vCPU-minutes."]}}